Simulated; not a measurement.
{"formula": "Bi2Se3", "space_group": "R-3m", "property": "a dopant's or impurity's charge states, levels and formation energy", "of": {"defect": "Br on Se's site", "site": ["Se", "6c", 0, 0, 0.2143]}, "series": ["Guests on Se's site in Bi2Se3 (R-3m)", "Br on Se's site in different crystals"], "results": {"r²SCAN+rVV10": {"method": {"name": "r²SCAN+rVV10 supercell at one k-point, searched from several starting structures in PBEsol, corrected for its size, and set against HSE06's band edges, with the energies of the states that are stable or nearly so from a larger supercell of 95 atoms at four k-points", "program": "VASP 6.6.1 for the supercells and the alignment of the band edges, and our DFT code for the host's permittivities, gap in HSE06 and competing phases, with our own scripts for the search, the relaxations and the size correction", "known_error": "As it's run here, 16 levels of single donors were 0.12 eV from measured ones on average, or 39% of their mean depth. It gave no value for 4 more, which may be the harder ones. For impurities of all sorts it missed our pass mark in Ge, since it lacked over a fifth of the levels and it often mistook the change from one guest to another: 29 levels were 24% of the gap off on average, and mostly too high. The tests of the method as it's run here weren't blind: the calculation, and our rules for which values count, were refined after results on those cases had been seen, though nothing was fitted to them. With earlier builds and no larger supercell, a blind test missed our pass mark on 20 donors, whose depths were 0.15 eV from measured ones on average (75% of the mean depth). Formation energies were checked only for 8 interstitial 3d metals in Si, and were 0.43 eV (16%) from measured ones on average, and mostly too low.", "formation_energies": "They are VASP's, all lowered by 0.01 eV, which is our DFT code's difference from it on single points at a charge of +1, each with its own elements. That is because VASP's PAW files here are lighter."}, "values": {"host_band_gap_in_HSE06_eV": 0.81, "stable_charges": [1, 0], "further_charges_may_be_stable": true, "transition_levels": [{"charges": "+1/0", "rests_on": "a hydrogen-like model with r²SCAN's band mass", "above_valence_band_eV": 0.81, "below_conduction_band_eV": 0.0, "kind": "shallow donor"}], "formation_energy_with_fermi_level_at_valence_band_top_eV": {"+1": -0.47, "0": 0.33}, "formation_energy_with_fermi_level_in_mid_gap_eV": -0.07, "growth_for_these_energies": {"favours_the_defect": "most", "chemical_potentials_from_elements_at_0_K_eV": {"Br": -1.17, "Se": -0.73}, "in_equilibrium_with": ["elemental Bi", "solid BiSeBr from the Materials Project"]}}, "bader_charges": {"method": "Bader's partition of r²SCAN+rVV10's density in our DFT code, on VASP's structures and spins, in units of e. They are usually much smaller than formal charges.", "by_the_cell's_charge": {"+1": {"guest": -0.53, "atom_that_it_replaces": -0.66, "nearest_neighbours": [{"element": "Bi", "count": 3, "mean_charge": 1.17, "in_the_perfect_crystal": 1.11}, {"element": "Se", "count": 1, "mean_charge": -0.64, "in_the_perfect_crystal": -0.66}]}}}, "second_code": {"method": "Our DFT code repeated the stable states in r²SCAN+rVV10 as single points on VASP's structures and spins, with its own PAW files and its own energies of the elements. It then searched each for a lower electronic state, with the spin free and the atoms held. The structures, the band edges, any change in a larger supercell and any hydrogen-like estimate are taken from the first calculation, so those aren't checked.", "formation_energy_from_the_elements_in_mid_gap": {"VASP_eV": -0.49, "dft_eV": -0.51, "difference_as_percent": -2.4}, "search_by_charge": {"+1": "It found no state more than 0.05 eV lower."}}}, "HSE06": {"method": {"name": "HSE06 supercell at one k-point, with the atoms relaxed from where r²SCAN+rVV10 left them after a search in PBEsol, and corrected for its size, with r²SCAN+rVV10's changes of energy in a larger supercell of 95 atoms at four k-points", "program": "Our DFT code, after the semilocal runs in VASP 6.6.1, with our own scripts for the search, the relaxations and the size correction", "known_error": "As it's run here, 19 levels of single donors were 0.10 eV from measured ones on average, or 32% of their mean depth. It gave no value for 1 more, which may be the harder ones. For impurities of all sorts it missed our pass mark in Ge, since it lacked over a fifth of the levels and it often mistook the change from one guest to another: 30 levels were 24% of the gap off on average, and mostly too high. The tests of the method as it's run here weren't blind: the calculation, and our rules for which values count, were refined after results on those cases had been seen, though nothing was fitted to them. With an earlier build of VASP, no larger supercell and the atoms held, a blind test missed our pass mark on 20 donors, whose depths were 0.13 eV from measured ones on average (59% of the mean depth)."}, "values": {"host_band_gap_eV": 0.84, "stable_charges": [1, 0], "further_charges_may_be_stable": true, "transition_levels": [{"charges": "+1/0", "rests_on": "a hydrogen-like model with r²SCAN's band mass", "above_valence_band_eV": 0.84, "below_conduction_band_eV": 0.0, "kind": "shallow donor"}]}}, "DD-RSH-CAM": {"method": {"name": "DD-RSH-CAM supercell at one k-point, with the atoms relaxed from where r²SCAN+rVV10 left them after a search in PBEsol, and corrected for its size, with r²SCAN+rVV10's changes of energy in a larger supercell of 95 atoms at four k-points", "program": "Our DFT code, after the semilocal runs in VASP 6.6.1, with our own scripts for the search, the relaxations and the size correction", "known_error": "As it's run here, 20 levels of single donors were 0.15 eV from measured ones on average, or 50% of their mean depth, and mostly too deep. For impurities of all sorts it missed our pass mark in Ge, since it lacked over a fifth of the levels and it often mistook the change from one guest to another: 30 levels were 23% of the gap off on average, and mostly too high. The tests of the method as it's run here weren't blind: the calculation, and our rules for which values count, were refined after results on those cases had been seen, though nothing was fitted to them. With an earlier build of VASP, no larger supercell and the atoms held, a blind test missed our pass mark on 17 donors, whose depths were 0.19 eV from measured ones on average (79% of the mean depth)."}, "values": {"host_band_gap_eV": 0.75, "stable_charges": [1, 0], "further_charges_may_be_stable": true, "transition_levels": [{"charges": "+1/0", "rests_on": "a hydrogen-like model with r²SCAN's band mass", "above_valence_band_eV": 0.75, "below_conduction_band_eV": 0.0, "kind": "shallow donor"}]}}}, "agreement": "The functionals r²SCAN+rVV10, HSE06 and DD-RSH-CAM agree that this defect can turn positive (a donor level), and that it is stable at a charge of +1 and 0. A level counts here however deep it is, and needn't dope the crystal. Further charges may be stable in each. The one level that can be compared is (+1/0): r²SCAN+rVV10, HSE06 and DD-RSH-CAM make it shallow by the same hydrogen-like model, and differ by under 1% of the gap. These results aren't independent: the hybrids start from r²SCAN+rVV10's structures and spins, or from each other's, and try no other charge, and r²SCAN+rVV10 takes HSE06's band edges.", "formation_energy_from_the_elements_in_mid_gap": {"about": "The guest comes from its element at 0 K, and any atom that it replaces returns to its own, so no compound limits their chemical potentials. The Fermi level is in the middle of HSE06's gap, and each method has its own lowest charge there. The elements have r²SCAN's structures and magnetic orders in each method, but for weak moments and moves worth under 0.05 eV, and any change that r²SCAN found in a larger supercell is added in each. Unless it's noted otherwise, the r²SCAN and rev-vdW-DF2 values are VASP's, shifted by our DFT code's difference from it on single points in r²SCAN. The HSE06 value comes from the same code and supercells as its levels, with no dispersion forces. The rev-vdW-DF2 value comes from single points in VASP on r²SCAN's structures and spins, at each charge within 0.5 eV of the lowest in r²SCAN. HSE06's and rev-vdW-DF2's formation energies haven't been checked against measurements.", "r²SCAN+rVV10": {"program": "VASP, shifted towards our DFT code", "charge": 1, "energy_eV": -0.51}, "HSE06": {"program": "our DFT code", "charge": 1, "energy_eV": -0.59, "by_charge_with_fermi_level_at_valence_band_top_eV": {"+1": -1.01}}, "rev-vdW-DF2": {"program": "VASP, shifted towards our DFT code", "charge": 1, "energy_eV": -0.47}, "agreement": {"on_the_sign": "they agree", "spread_eV": 0.12, "spread_as_percent_of_the_mean_size": 23}}, "explaining_quantities": {"about": "These are for the first supercell, and the charges that came out stable, except those whose energy is only an estimate. Each functional relaxes from the last one's structure, and stops once it's predicted to gain under 8 meV more (16 in r²SCAN, after its first step), so distances may be a few hundredths of an Å off its own minimum, or still the last one's. One k-point can split bonds that should be equal, by as much as 6% for a soft centre in a narrow gap, and so a splitting of that size doesn't show a real distortion. A guest's move off its site may be false too. Orbitals are Kohn–Sham ones at the supercell's one k-point, which misses the band edges, and count from that functional's own valence-band top with no correction for the cell's charge, so they aren't transition levels. The nearest atoms needn't all be bonded.", "host_band_edges_on_r²SCAN+rVV10's_structure_with_the_mean_potentials_aligned": {"r²SCAN+rVV10": {"valence_band_top_eV": 0.0, "conduction_band_bottom_eV": 0.59}, "HSE06": {"valence_band_top_eV": -0.17, "conduction_band_bottom_eV": 0.64}}, "host_static_permittivity_in_r²SCAN_principal_values": [14.5, 81.7, 81.7], "r²SCAN+rVV10": {"moments_and_shares": "within VASP's atomic spheres", "nearest_atoms_of_the_replaced_atom_Å": {"Bi": [2.84, 2.85, 2.86]}, "by_charge": {"+1": {"no_atom_moved_in_this_functional": true, "nearest_atoms_Å": {"Bi": [3.02, 3.02, 3.03], "Se": [3.69, 3.69, 3.71]}, "guest_off_its_site_Å": 0.01, "largest_move_of_a_host_atom_Å": 0.17, "the_cell's_moment_μB": 0, "highest_filled_orbital": {"eV": -0.32, "percent_on_the_guest": 0}, "lowest_empty_orbital": {"eV": 1.12, "percent_on_the_guest": 1}}}}, "HSE06": {"moments_and_shares": "Hirshfeld's and Voronoi's, in our DFT code", "nearest_atoms_of_the_replaced_atom_Å": {"Bi": [2.84, 2.84, 2.85]}, "by_charge": {"+1": {"nearest_atoms_Å": {"Bi": [3.04, 3.05, 3.05], "Se": [3.7, 3.7, 3.72]}, "guest_off_its_site_Å": 0.04, "largest_move_of_a_host_atom_Å": 0.19, "the_cell's_moment_μB": 0, "highest_filled_orbital": {"eV": -0.31, "percent_on_the_guest": 0}, "lowest_empty_orbital": {"eV": 1.41, "percent_on_the_guest": 1}}}}, "DD-RSH-CAM": {"moments_and_shares": "Hirshfeld's and Voronoi's, in our DFT code", "nearest_atoms_of_the_replaced_atom_Å": {"Bi": [2.84, 2.84, 2.85]}, "by_charge": {"+1": {"nearest_atoms_Å": {"Bi": [3.04, 3.04, 3.05], "Se": [3.68, 3.68, 3.7]}, "guest_off_its_site_Å": 0.04, "largest_move_of_a_host_atom_Å": 0.18, "the_cell's_moment_μB": 0, "highest_filled_orbital": {"eV": -0.34, "percent_on_the_guest": 0}, "lowest_empty_orbital": {"eV": 1.32, "percent_on_the_guest": 1}}}}}, "structure": {"host": {"relaxed_in": "r²SCAN+rVV10", "relaxed_by": "our DFT code", "cell": {"a": 4.145, "c": 29.28}, "sites": [["Bi", "6c", 0, 0, 0.3994], ["Se", "3a", 0, 0, 0], ["Se", "6c", 0, 0, 0.2143]], "starting_structure": "a measured one from the Crystallography Open Database"}, "defect_in_r²SCAN+rVV10": {"supercell_vectors_Å": [[-10.362, 3.589, 0.0], [-4.145, -4.786, -9.76], [-6.217, -5.982, 9.76]], "the_16_nearest_atoms_from_the_guest_by_charge_Å": {"+1": [["Bi", 2.19, -1.27, 1.65], ["Bi", 0.0, 2.53, 1.65], ["Bi", -2.2, -1.27, 1.65], ["Se", 0.01, -2.38, -2.81], ["Se", -2.07, 1.23, -2.81], ["Se", 2.07, 1.21, -2.83], ["Se", 2.05, 3.59, 0.02], ["Se", 2.07, -3.59, 0.0], ["Se", 4.15, -0.02, 0.02], ["Se", -2.06, 3.61, 0.01], ["Se", -4.16, -0.03, 0.02], ["Se", -2.1, -3.61, 0.01], ["Se", 0.0, -2.39, 3.48], ["Se", -2.08, 1.2, 3.48], ["Se", 2.07, 1.2, 3.48], ["Bi", -0.04, 2.38, -4.34]]}}}, "notes": {"on all the methods": ["Charges from +1 to −1 were calculated, in a supercell of 50 atoms whose images lie 11.0 Å apart. There, at one mean-value k-point, away from Γ, VASP relaxed 26 defect structures with PBEsol, and then, with r²SCAN+rVV10, the best at each charge that the defect held. A relaxation stops, often at its first step in the second functional, once it is predicted to gain under 4 meV more in the first or 8 meV in the second (16 after its first step), and that gain is counted. One that runs out of steps may have up to 50 meV left. The size correction (after Kumagai and Oba) uses a static permittivity of 15 to 82 by axis. Of the structures in PBEsol, 4 began from random distortions on the reported site, at a charge of +1. Where PBEsol left other forms near the best there, the lowest few were relaxed in r²SCAN+rVV10 too. That stage found no clearly lower state that is counted. Each of two sites of Se had its own search through the charges. The numbers here are for the site Se2, on which the defect costs least in r²SCAN+rVV10, to within 0.05 eV, at a charge of +1.", "At a charge of −1 the extra electrons spread widely from each of the search's usual starting structures that settled in PBEsol, whose conduction band lies too low. So four distorted starting structures were relaxed again at a k-point where that band lies 0.31 eV higher. None gave a settled structure with those electrons localised in the gap. A DX centre isn't ruled out.", "The levels on the other site are only for information, and are from r²SCAN+rVV10's energies in the first supercell, counted from HSE06's valence-band top. On Se1 it costs 0.08 eV more in mid-gap, and has (+1/0) shallow, under 0.01 eV from the conduction-band bottom by a hydrogen-like model.", "Only the nearest neighbours are listed, so longer bonds may be left out.", "An element's sites are numbered in the order in which the structure lists them.", "Every value leaves out spin–orbit coupling, which in r²SCAN+rVV10 narrows the host's gap by 0.55 eV (91%).", "The host was relaxed with its symmetry kept. On a coarser k-mesh that both codes took, VASP's gap with the supercell's PAW files differs from our DFT code's in HSE06 by +0.001 eV (+0.1%), and in DD-RSH-CAM by +0.022 eV (+3.0%).", "DD-RSH-CAM's share of exact exchange comes from the electronic permittivity in r²SCAN, and wasn't made self-consistent. Fitted to the screening in the random-phase approximation on r²SCAN's bands, its inverse range is 1.19 Å⁻¹.", "Spin–orbit coupling closes the host's gap in r²SCAN, or nearly does, and may invert its bands, so that gap's change may understate how far the edges move.", "The search can still miss a lower structure. In 91 settled defects of a random sample, twelve further random starting structures at each charge that they held lowered the least energy at some Fermi level by over 0.1 eV in 11, in r²SCAN's first supercell. The median of those falls was 0.4 eV (17% of the gap), and the largest 1.9 eV. Counting unstable charges too, 27 of 424 states fell by over 0.1 eV. This record's values include no such further random structures.", "To scale any error here, 0.1 eV is 12% of this crystal's gap in HSE06. The tests and other runs of ours that the methods' notes cite mostly used earlier builds of the programs."], "on r²SCAN+rVV10": ["Aligned by the mean electrostatic potential, HSE06's valence-band top lies 0.17 eV below r²SCAN+rVV10's, and its conduction-band bottom 0.05 eV above r²SCAN+rVV10's, whose gap is 0.59 eV with the supercell's settings. Unless it is said below, a deep level stays put while those edges move, so its depth changes by that edge's shift.", "With r²SCAN+rVV10, VASP also relaxed the states that are stable or nearly so in a larger supercell, of 95 atoms whose images lie 14.3 Å apart, and corrected them likewise. That changed their energies by +0.06 eV at +1. In that cell they and the perfect crystal were last relaxed with four k-points in place of one, which by itself changed their energies by up to 0.03 eV. The results include those changes, while the structures are the first cell's. Any other charge takes the change of the nearest one that was repeated. Counting from the valence-band top, the first cell alone gave (+1/0) shallow, under 0.01 eV from the conduction-band bottom by a hydrogen-like model.", "The level (+1/0) is shallow: no deeper state of its electron was found by a search that began in PBEsol, and a hydrogen-like model with a calculated band mass of 0.17 free-electron masses binds it by under 0.01 eV.", "At a charge of +1, it has 3 Bi at 3.02 Å and 1 Se at 3.69 Å, where Se had 3 Bi at 2.85 Å and 1 Se at 3.67 Å.", "Br₂ is taken as no richer than at 1000 K and 1 bar, and all else is at 0 K. With the Fermi level less than 0.47 eV above the valence-band top its energy is below zero, so it would form until it had pushed the Fermi level back.", "The chemical potentials rest on energies at 0 K in r²SCAN+rVV10, by our DFT code, of the elements, the host and any competing phases, each relaxed within its symmetry and searched for lower magnetic states in small cells. Those phases were picked from lists of known and predicted crystals by earlier calculations and learned potentials' estimates, so one may have been missed. Unmeasured cells that seem to be only the host with a little of the guest weren't counted."], "on HSE06": ["Our DFT code then relaxed the perfect cell and two of the defect's structures in HSE06, on the same lattice but without dispersion forces. The perfect cell's atoms moved by up to 0.03 Å, which gained 0.04 eV, and the defect's structures were given the same moves beforehand. The valence-band top and the gap of 0.84 eV are HSE06's by our DFT code for the crystal's own cell, whose atoms were relaxed likewise, but on a k-mesh and with its symmetry kept. That widened the gap by 0.03 eV.", "At each structure's end our DFT code searched for a lower electronic state, with the net spin free. The atoms were held in that search, so it can miss a state that is lower only once they have moved. For the states that count it found none more than 0.03 eV lower.", "With r²SCAN+rVV10, VASP also relaxed the states that are stable or nearly so in a larger supercell, of 95 atoms whose images lie 14.3 Å apart, and corrected them likewise. That changed their energies by +0.06 eV at +1. In that cell they and the perfect crystal were last relaxed with four k-points in place of one, which by itself changed their energies by up to 0.03 eV. HSE06 wasn't run in that cell, and its energies at those charges are given the same changes. Any other charge takes the change of the nearest one that was repeated.", "As the Fermi level rises through the gap, the defect's charge goes from +1 to 0. (+1/0) is shallow: no deeper state of its electron was found, and a hydrogen-like model with a calculated band mass of 0.17 free-electron masses binds it by under 0.01 eV. No negative state was found to be stable in the gap.", "Counting from the valence-band top, the study from r²SCAN+rVV10's energies, in HSE06's gap of 0.81 eV on r²SCAN's structure, has (+1/0) shallow, under 0.01 eV from the conduction-band bottom by a hydrogen-like model.", "At a charge of +1, it has 3 Bi at 3.05 Å and 2 Se at 3.70 Å, where Se had 3 Bi at 2.84 Å and 2 Se at 3.72 Å.", "In HSE06 some of the charge is in a band at a charge of 0, so that state is left out.", "The defect's own relaxation in HSE06 gained 0.01 eV at +1.", "These further numbers aren't settled. A state at a charge of 0 isn't counted, since some of the charge is in a band. If it is counted, then by HSE06's own states, at +1 and 0, (+1/0) lies 0.44 eV inside the conduction band. The energy of so spread an electron depends on the cell. At its one k-point, the perfect crystal's lowest empty level lies 0.55 eV above the conduction-band bottom, and the electron gains up to 0.09 eV by exchange with itself.", "A shallow level's depth isn't the hybrid's own, since the model takes the mass and permittivity that the study in r²SCAN used."], "on DD-RSH-CAM": ["Our DFT code then relaxed the perfect cell and two of the defect's structures in DD-RSH-CAM, on the same lattice but without dispersion forces. The perfect cell's atoms moved by up to 0.01 Å, which gained 0.01 eV, and the defect's structures were given the same moves beforehand. The valence-band top and the gap of 0.75 eV are DD-RSH-CAM's by our DFT code for the crystal's own cell, whose atoms were relaxed likewise, but on a k-mesh and with its symmetry kept. That widened the gap by 0.02 eV. DD-RSH-CAM's share of exact exchange falls from 100% at short range to 6% at long range, which is the inverse of the crystal's electronic permittivity, and is half way between at 0.4 Å.", "At each structure's end our DFT code searched for a lower electronic state, with the net spin free. The atoms were held in that search, so it can miss a state that is lower only once they have moved. For the states that count it found none more than 0.03 eV lower.", "With r²SCAN+rVV10, VASP also relaxed the states that are stable or nearly so in a larger supercell, of 95 atoms whose images lie 14.3 Å apart, and corrected them likewise. That changed their energies by +0.06 eV at +1. In that cell they and the perfect crystal were last relaxed with four k-points in place of one, which by itself changed their energies by up to 0.03 eV. DD-RSH-CAM wasn't run in that cell, and its energies at those charges are given the same changes. Any other charge takes the change of the nearest one that was repeated.", "As the Fermi level rises through the gap, the defect's charge goes from +1 to 0. (+1/0) is shallow: no deeper state of its electron was found, and a hydrogen-like model with a calculated band mass of 0.17 free-electron masses binds it by under 0.01 eV. No negative state was found to be stable in the gap.", "Counting from the valence-band top, the study from r²SCAN+rVV10's energies, in HSE06's gap of 0.8 eV, has (+1/0) shallow, under 0.01 eV from the conduction-band bottom by a hydrogen-like model.", "At a charge of +1, it has 3 Bi at 3.05 Å and 3 Se at 3.69 Å, where Se had 3 Bi at 2.85 Å and 3 Se at 3.69 Å.", "In DD-RSH-CAM some of the charge is in a band at a charge of 0, so that state is left out.", "The defect's own relaxation in DD-RSH-CAM gained 0.01 eV at +1.", "These further numbers aren't settled. A state at a charge of 0 isn't counted, since some of the charge is in a band. If it is counted, then by DD-RSH-CAM's own states, at +1 and 0, (+1/0) lies 0.42 eV inside the conduction band. The energy of so spread an electron depends on the cell. At its one k-point, the perfect crystal's lowest empty level lies 0.55 eV above the conduction-band bottom, and the electron gains up to 0.11 eV by exchange with itself.", "A shallow level's depth isn't the hybrid's own, since the model takes the mass and permittivity that the study in r²SCAN used."]}, "run_times": ["HSE06 single point, with a search for lower states, in our DFT code (50 atoms): 181 s on 8 vCPUs (AMD EPYC).", "HSE06 relaxation, with a search for lower states, in our DFT code, 3 runs (50 atoms): 203 to 465 s each on 8 vCPUs (AMD EPYC, Intel Xeon).", "HSE06 band edges of the host in our DFT code (5 atoms): 5 s on 16 vCPUs (AMD EPYC).", "HSE06 relaxation of the host's own cell in our DFT code (5 atoms): 45 s on 8 vCPUs (Intel Xeon).", "HSE06 band edges of the host in our DFT code (5 atoms): 14 s on 8 vCPUs (AMD EPYC).", "DD-RSH-CAM single point, with a search for lower states, in our DFT code (50 atoms): 342 s on 8 vCPUs (AMD EPYC).", "DD-RSH-CAM relaxation, with a search for lower states, in our DFT code, 3 runs (50 atoms): 187 to 577 s each on 8 vCPUs (AMD EPYC, Intel Xeon).", "DD-RSH-CAM band edges of the host in our DFT code, 2 runs (5 atoms): 8 to 17 s each on 16 vCPUs (AMD EPYC, Intel Xeon).", "DD-RSH-CAM relaxation of the host's own cell in our DFT code (5 atoms): 32 s on 8 vCPUs (AMD EPYC).", "HSE06 single point of a reference in our DFT code, 2 runs (3 to 4 atoms): 9 to 17 s each on 8 vCPUs (AMD EPYC).", "r²SCAN+rVV10 single point, with a search for lower states, in our DFT code, 2 runs (50 atoms): 83 to 154 s each on 8 vCPUs (Intel Xeon).", "r²SCAN+rVV10 single point of a reference in our DFT code, 2 runs (3 to 4 atoms): 3 s each on 8 vCPUs (AMD EPYC)."]}